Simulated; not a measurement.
{"formula": "Ca2FeN2", "space_group": "C2/m", "property": "electric field gradients and quadrupole couplings", "method": {"name": "r²SCAN", "program": "dft", "known_error": "In our tests on 74 crystals, none a known magnet or with a U, 83 quadrupole couplings lay typically 10% from the measured ones, but small ones can be far off, and in four salts with nearly degenerate d orbitals Fe's Mössbauer splittings were mostly 1.6 to 3 times too large."}, "notes": ["The gradients are for atoms at rest. Vzz is the tensor's principal value of largest size. A coupling is the size of eQVzz/h, for the isotope's tabulated quadrupole moment Q (Stone, IAEA, INDC(NDS)-0833, 2021). A site's number counts its element's sites in the structure's order.", "The gradients are those of the magnetic state, whose order, uneven filling of the orbitals or slight distortion can give a site a gradient or an asymmetry that the structure's symmetry forbids. Where it makes a site's atoms differ, the largest is given. An NQR line leaves out the hyperfine field of that order, which would split it.", "The remaining notes are on the crystal's structure and ground state.", "r²SCAN can choose the wrong magnetic order, or give one to a crystal that really has none."], "caution": "Some of these results are doubtful; see the notes after them.", "structure": {"cell": {"a": 10.836, "b": 4.957, "c": 6.777, "beta": 121.01}, "sites": [["Ca", "4i", 0.0392, 0, 0.2652], ["Ca", "4i", 0.3222, 0, 0.9069], ["Fe", "4i", 0.3706, 0, 0.376], ["N", "4i", 0.1876, 0, 0.1117], ["N", "4i", 0.4797, 0, 0.6981]], "relaxed_in": "r²SCAN", "starting_structure": "a calculated one from the Materials Project"}, "values": {"sites": {"Ca1": {"Vzz_1e21_V_per_m2": -2.53, "asymmetry": 0.95, "isotope": "43Ca", "quadrupole_coupling_size_MHz": 2.49, "highest_NQR_line_MHz": 0.482}, "Ca2": {"Vzz_1e21_V_per_m2": -3.84, "asymmetry": 0.94, "isotope": "43Ca", "quadrupole_coupling_size_MHz": 3.79, "highest_NQR_line_MHz": 0.735}, "Fe": {"Vzz_1e21_V_per_m2": -10.7, "asymmetry": 0.96}, "N1": {"Vzz_1e21_V_per_m2": -1.52, "asymmetry": 0.23, "Vzz_axis": "at 74° to its shortest bond (to Fe)", "isotope": "14N", "quadrupole_coupling_size_MHz": 0.753, "highest_NQR_line_MHz": 0.609}, "N2": {"Vzz_1e21_V_per_m2": -1.79, "asymmetry": 0.53, "Vzz_axis": "towards a neighbouring Fe", "isotope": "14N", "quadrupole_coupling_size_MHz": 0.886, "highest_NQR_line_MHz": 0.783}}}, "ground_state": {"method": "r²SCAN", "program": "dft", "energy_above_hull_meV_per_atom": 0, "magnetic_order": "antiferromagnetic"}, "notes_on_the_results": {"notes": ["By Löwdin's projections, N1's p orbital along the axis of Vzz holds 1.49 electrons, and the two across it 1.44 each on average; N2's p orbital along the axis of Vzz holds 1.47 electrons, and the two across it 1.44 each on average. These counts move charge from anions to cations, so they compare only between sites with like neighbours, and to about 0.03 electron. So small an imbalance says little about the gradient.", "Where the asymmetry is near 1, Vzz's sign and axis say little.", "The remaining notes are on the crystal's structure and ground state.", "Without a U, the gap in r²SCAN of a compound with moments on an open d shell can be several times too narrow."]}, "run_times": {"this_property": ["r²SCAN single point with electric field gradients (20 atoms, 128 k-points, spin-polarised): 43 s on 16 vCPUs (AMD EPYC).", "r²SCAN single point (20 atoms, 128 k-points, spin-polarised): 23 s on 16 vCPUs (AMD EPYC).", "Together these used 18 vCPU-minutes."]}}